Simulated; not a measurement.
{"formula": "MgMn4O8", "space_group": "Pm", "property": "magnetic ground state among collinear orders", "method": {"name": "r²SCAN+U (U = 1.7 eV on Mn)", "program": "dft", "known_error": "On oxides and halides with a U in our tests, it told rightly whether a magnet has a net moment or is an antiferromagnet in 158 of 184, missed measured ordered moments by 0.3 μB on average, and gave an order to 10 of 11 that really have none. Its competing phases and elements may have used any of our builds. Put on one zero, their energies agreed within 0.13 meV per atom in nine of ten, but about one magnetic run in fifty ended in another state."}, "notes": ["The moments are spins alone, and a site's is that within a sphere whose radius is about 0.4 of its atom's shortest bond.", "A label such as Mn1 counts that element's sites, in the structure's order.", "In our tests on oxides, the gap in r²SCAN with a U missed measured ones by 0.5 eV on average, and was about as often too wide as too narrow."], "caution": "Some of these results are doubtful; see the notes after them.", "structure": {"cell": {"a": 5.282, "b": 2.854, "c": 9.072, "beta": 92.06}, "sites": [["Mg", "1a", 0, 0, 0], ["Mn", "1a", 0.0096, 0, 0.6975], ["Mn", "1a", 0.3667, 0, 0.2323], ["Mn", "1b", 0.4945, 0.5, 0.9202], ["Mn", "1b", 0.8497, 0.5, 0.4362], ["O", "1a", 0.2963, 0, 0.8351], ["O", "1a", 0.6398, 0, 0.0358], ["O", "1a", 0.7358, 0, 0.5632], ["O", "1a", 0.9887, 0, 0.3348], ["O", "1b", 0.1261, 0.5, 0.5829], ["O", "1b", 0.2057, 0.5, 0.1065], ["O", "1b", 0.5347, 0.5, 0.329], ["O", "1b", 0.8798, 0.5, 0.8221]], "relaxed_in": "r²SCAN+U (U = 1.7 eV on Mn)", "starting_structure": "a calculated one from the Materials Project"}, "values": {"magnetic_order": "antiferromagnetic", "kind_of_order_is_decided_in_this_method": true, "net_moment_μB_per_formula_unit": 0.0, "site_moments_μB": {"Mn1": [2.6, -2.6], "Mn2": [3.27, -3.27], "Mn3": [3.29, -3.29], "Mn4": [2.55, -2.55], "O5": [0.03, -0.03], "O6": [0.04, -0.04]}, "list_of_orders": [{"order": "the ground state's order (spins opposed in all of the Mn1–Mn1 pairs at 2.87 Å, half of the Mn1–Mn3 pairs at 3.52 Å, none of the Mn1–Mn2 pairs at 4.68 Å, none of the Mn3–Mn4 pairs at 4.84 Å and none at 4.99 Å)", "energy_meV_per_magnetic_atom": -7.9}, {"order": "spins opposed in all of the Mn1–Mn1 pairs at 2.87 Å, half of the Mn1–Mn3 pairs at 3.52 Å, none of the Mn1–Mn2 pairs at 4.68 Å, none of the Mn3–Mn4 pairs at 4.84 Å and all at 4.99 Å", "energy_meV_per_magnetic_atom": -7.3}, {"order": "spins opposed in all of the Mn1–Mn1 pairs at 2.87 Å, half of the Mn1–Mn3 pairs at 3.52 Å, none of the Mn1–Mn2 pairs at 4.68 Å, all of the Mn3–Mn4 pairs at 4.84 Å and all at 4.99 Å", "energy_meV_per_magnetic_atom": -7.2}, {"order": "parallel spins", "energy_meV_per_magnetic_atom": 0}]}, "ground_state": {"method": "r²SCAN+U", "program": "dft", "energy_above_hull_meV_per_atom": 74}, "notes_on_the_results": {"notes": ["By their coarse meshes of k-points, the list's energies can be several meV off.", "Another structure of this formula, one from the Materials Project in space group R-3m, lies 23 meV per atom below the crystal.", "Spins are opposed in all of the Mn1–Mn1 pairs at 2.85 Å and in all of the Mn2–Mn2 pairs at 2.85 Å.", "This is the lowest state found from 35 collinear starts. The list's distances and energies, per Mn, are from rougher runs with fewer k-points, on the structure relaxed from parallel spins. With the two compared states relaxed and with the full k-points, this state lies 10.2 meV per Mn below parallel spins. The list leaves out further states, from −7.2 up.", "The electrons with a U may settle in several states, and this is the lowest that a search found in this cell."]}}